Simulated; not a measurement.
{"formula": "V3TeI4Cl3", "space_group": "Cm", "property": "magnetic ordering temperature, exchange couplings and magnons", "method": {"name": "r²SCAN+U+rVV10 (U = 1 eV on V) fit to collinear orders' energies, with a classical Monte Carlo", "program": "The DFT code and UppASD 6.0.2", "known_error": "On oxides and fluorides with a U it was mostly too low, and came within a quarter of the measured ordering temperature for 7 of 9 in our first test but only 1 of 11 in a second, where it gave 0.1 to 2 times the measured one, and it was far too high for a ferromagnetic iodide."}, "notes": ["The couplings are from the energies of collinear orders, with the relaxed crystal held. 20 runs were made, in cells of up to 22 atoms. The k-meshes have 36 to 72 points.", "The Curie–Weiss temperature is much rougher than an ordering temperature, and can have the wrong sign where couplings compete.", "A coupling's neighbours are the number of such pairs that an atom of its first site has, on average.", "With the same couplings, quantum spins S would have mean-field and Curie–Weiss temperatures (S + 1)/S times as large as these classical ones.", "With a U the couplings and magnons may still be too strong. Classical spins order too low, which can hide that in the temperature.", "An element's sites are numbered as they come in the structure.", "The values leave out spin–orbit coupling.", "The remaining notes are on the crystal's structure and ground state.", "The ground state's two gaps alone don't show whether spin–orbit coupling has inverted the bands.", "In our tests on five chlorides and bromides, the gap in r²SCAN with a U was up to 1.5 eV too narrow.", "With spin–orbit coupling a gap in r²SCAN+U+rVV10 is usually too narrow, unless the bands are inverted, so it needn't be nearer the real one than the gap without.", "r²SCAN+U+rVV10 can choose the wrong magnetic order, or give one to a crystal that really has none.", "With a U, an order of the d orbitals can distort a crystal far more than it really does."], "caution": "Some of these results are doubtful; see the notes after them.", "values": {"curie_temperature_K": 80, "mean_field_temperature_K": 324, "curie_weiss_temperature_K": 316, "model_keeps_the_order": true, "magnon_bandwidth_meV": 170, "spin_wave_stiffness_meV_Å2": 73, "exchange_stiffness_pJ_per_m": 0.54, "mean_spins_with_what_they_induce_μB": {"V1": 2.0, "V2": 2.0}, "chief_couplings": [{"pair": "V2–V2", "distance_Å": 3.37, "neighbours": 1, "J_meV": 60.9}, {"pair": "V2–V2", "distance_Å": 6.43, "neighbours": 2, "J_meV": -1.5}, {"pair": "V2–V2", "distance_Å": 6.63, "neighbours": 2, "J_meV": -2.7}, {"pair": "V2–V2", "distance_Å": 7.26, "neighbours": 2, "J_meV": 4.0}, {"pair": "V1–V2", "distance_Å": 3.45, "neighbours": 2, "J_meV": 21.8}, {"pair": "V1–V2", "distance_Å": 4.18, "neighbours": 2, "J_meV": 7.3}, {"pair": "V1–V2", "distance_Å": 6.56, "neighbours": 2, "J_meV": 2.9}, {"pair": "V1–V1", "distance_Å": 6.43, "neighbours": 2, "J_meV": -1.9}]}, "structure": {"cell": {"a": 13.239, "b": 7.594, "c": 6.43, "beta": 91.08}, "sites": [["V", "2a", 0, 0, 0], ["V", "4b", 0.2272, 0.2217, 0.9991], ["Te", "2a", 0.1557, 0, 0.708], ["I", "2a", 0.6515, 0, 0.7543], ["I", "2a", 0.8218, 0, 0.24], ["I", "4b", 0.4053, 0.2478, 0.7646], ["Cl", "2a", 0.3059, 0, 0.2166], ["Cl", "4b", 0.0782, 0.2244, 0.2079]], "relaxed_in": "r²SCAN+U+rVV10 (U = 1 eV on V)", "starting_structure": "a calculated one, made by putting other elements into a structure from the Materials Project or the Crystallography Open Database and relaxing it with the learned potential PET-OMat"}, "ground_state": {"method": "r²SCAN+U+rVV10", "program": "dft", "energy_above_hull_meV_per_atom": 160, "magnetic_order": "ferromagnetic"}, "notes_on_the_results": {"notes": ["They are fitted to E = −Σ J e·e over pairs of unit vectors, so a positive J favours parallel spins. There are 11 couplings, out to 7.3 Å, which take in those of longer bonds. Of the couplings, 3 are too small to tell from none, and taken as none. The fit misses the energies by 0.78 meV per spin, where those energies span 63 meV per spin. With only 7 of the couplings it misses by 1.6, so the others may be standing in for something else, and the results are rough.", "All of one atom's couplings add up to: V1 +60.0, V2 +92.5 meV.", "In the model this order is stable against every small turn, so no spiral, canting or other order lies lower.", "The magnons are from linear spin-wave theory without anisotropy. Their stiffness is the geometric mean of three principal values that run from 43 to 120 meV Å².", "The remaining notes are on the crystal's structure and ground state.", "The crystal's relaxation began in space group P3m1 with 11 atoms in the primitive cell, and didn't keep that symmetry."]}, "run_times": {"this_property": ["r²SCAN+U+rVV10 single point, 20 runs (spin-polarised): from 14 s to 2.9 min (both of those: 22 atoms, 36 k-points) on 16 vCPUs, summing to 21 min.", "UppASD, classical Heisenberg Monte Carlo temperature scan with the model's ground state and spin waves (3 spins and 14 couplings per cell, supercells of some thousands of spins): 16 s on 16 vCPUs (AMD EPYC).", "Together these used 5.6 vCPU-hours."]}}